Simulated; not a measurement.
{"material": "V₃B₂ on diamond(001)", "family": "contacts to diamond", "design": {"semiconductor": "diamond", "face": "(001)", "contact": "V3B2", "termination": null}, "name": "V₃B₂ on diamond(001)", "semiconductor": "diamond", "semiconductor_face": "(001)", "contact": "V3B2", "contact_structure": "relaxed from COD 1510850", "contact_space_group": "P4/mbm", "spin": "none, so any magnetic order is left out", "terminating_element": null, "segregated_element": null, "method": "Periodic cells of alternating semiconductor and contact, each with two interfaces and its own orientation of the contact, which takes the strain. The learned potential PET-MAD chose each cell's endings and arrangement. Our DFT code then relaxed all but the semiconductor's middle in r²SCAN (PAW, 480 eV). A barrier joins r²SCAN's Fermi level to the bulk's HSE06 band edges through the electrostatic potential in that middle, with spin–orbit coupling in the valence edge. It and the interface energy are means of the cell's two interfaces. The interface energy is against the bulk semiconductor and the strained contact, whose strain energy is the learned potential's, at the chemical potentials given, which are in the middle of any range that is left free, and against the pure element for any added atoms. That with no reservoir has each cell at the potentials that favour it least, of those that the two crystals allow. A relaxation has settled once its forces are under 0.12 eV/Å and the next step promises under 0.03 eV, or once they are under 0.35 eV/Å and two steps have gained under 0.03 eV.", "check_against_measurements": {"summary": "This method failed its comparison with measurements on such contacts. Against published hole barriers of 38 contacts on bare or terminated diamond, it was 0.62 eV off (root mean square), and 0.31 eV too high on average. The difference between two contacts or terminations was 0.66 eV off, which ties with the 0.67 eV of predicting none. Compounds and interface energies are unchecked. That comparison came before terminated faces were made to keep their order, and a rerun of most of those cases was no better. The calculated gap is 5.30 eV, against a measured 5.47 (as quoted by Baumann and Nemanich, Journal of Applied Physics 83, 2072, 1998). So these values are this method's, and aren't known to be a real contact's.", "properties": {}}, "notes": ["with one cell, the barrier is that of the arrangement found, and another search could give a different one", "every interface is clean and at 0 K; the search lets the outer 3 to 4 Å of each crystal mix, which for a reactive metal can take up most or all of the contact, as that may be only 11 Å thick", "the search is short and can miss the lowest arrangement, and the barriers have no image lowering or band bending", "the k-mesh is shifted to leave out the zone's centre, so states at a band's very edge aren't sampled; a negative barrier means that the Fermi level lies in the band, and its size is rough", "VASP supplied the band edges' small steps from the k-mesh to the true extrema, and the spin–orbit shift"], "electron_barrier_eV": 3.98, "hole_barrier_eV": 1.32, "hse06_band_gap_eV": 5.3, "interface_energy_J_per_m2": 3.88, "interface_energy_with_no_reservoir_J_per_m2": 4.55, "values_are": "means over the cells", "cells_without_a_result": 0, "barrier_standard_error_eV": 0.28, "barrier_standard_error_is": "from the difference between a cell's two interfaces", "chemical_potentials_against_the_elements_eV": {"C": 0.0, "V": -0.66, "B": -0.99}, "cells": [{"contact_face": "(001)", "contact_strains_percent": [-1.2, -1.2], "area_angstrom2": 31.7, "formula": "C111B16V28", "electron_barrier_eV": 3.98, "hole_barrier_eV": 1.32, "interface_energy_J_per_m2": 3.88, "rough_electron_barriers_at_the_semiconductors_upper_and_lower_faces_from_the_field_in_its_middle_eV": [3.7, 4.26], "k_mesh": [6, 6, 1], "largest_force_eV_per_angstrom": 0.316, "relaxation_settled": true, "thickest_mixed_layer_angstrom": 0.0, "contact_atoms": 44, "contact_atoms_over_3.6_angstrom_from_the_semiconductors": 24, "structure_from_the_learned_potential": {"lattice_angstrom": [[2.518, 5.035, 0.0], [-5.035, 2.518, 0.0], [-2.521, -0.001, 33.857]], "species": ["V", "V", "V", "V", "V", "B", "B", "B", "B", "V", "V", "V", "V", "V", "C", "C", "C", "C", "C", "C", "C", "C", "C", "C", "C", "C", "C", "C", "C", "C", "C", "C", "C", "C", "C", "C", "C", "C", "C", "C", "C", "C", "C", "C", "C", "C", "C", "C", "C", "C", "C", "C", "C", "C", "C", "C", "C", "C", "C", "C", "C", "C", "C", "C", "C", "C", "C", "C", "C", "C", "C", "C", "C", "C", "C", "C", "C", "C", "C", "C", "C", "C", "C", "C", "C", "C", "C", "C", "C", "C", "C", "C", "C", "C", "C", "C", "C", "C", "C", "C", "C", "C", "C", "C", "C", "C", "C", "C", "C", "C", "C", "C", "C", "C", "C", "C", "C", "C", "C", "C", "C", "C", "C", "C", "C", "V", "V", "V", "V", "V", "B", "B", "V", "B", "B", "V", "V", "V", "V", "B", "B", "V", "B", "V", "B", "V", "V", "V", "V", "B", "B", "V", "B", "V", "B"], "cartesian_positions_angstrom": [[-4.581, 2.433, -14.506], [-0.456, 2.594, -14.506], [-2.601, 4.577, -14.501], [0.082, 5.485, -14.5], [1.26, 3.772, -13.064], [-1.532, 5.884, -12.975], [-4.192, 4.062, -12.974], [-0.984, 4.177, -12.974], [-0.844, 0.965, -12.975], [-2.52, 2.514, -12.947], [-4.624, 2.427, -11.508], [-2.603, 4.67, -11.507], [0.088, 5.389, -11.502], [-0.411, 2.602, -11.505], [-2.514, 2.517, -10.735], [-0.017, 3.747, -9.827], [-2.501, 6.33, -9.822], [-0.002, 1.254, -9.813], [-2.524, 1.316, -9.726], [-2.51, 3.719, -9.727], [1.256, 3.781, -8.978], [-1.249, 1.267, -8.91], [-1.24, 3.777, -8.909], [-3.788, 3.771, -8.912], [-1.274, 6.293, -8.905], [1.256, 5.036, -8.025], [1.264, 2.522, -8.022], [-1.258, 5.032, -8.009], [-3.796, 2.518, -7.989], [-1.238, 2.52, -7.989], [0.002, 5.036, -7.125], [2.505, 5.028, -7.118], [-2.513, 5.04, -7.123], [-2.518, 2.512, -7.116], [0.011, 2.521, -7.118], [0.006, 6.293, -6.226], [-2.523, 3.776, -6.234], [0.004, 1.258, -6.231], [-0.004, 3.778, -6.23], [-2.525, 6.293, -6.224], [-3.776, 3.778, -5.338], [-1.258, 6.291, -5.343], [-1.253, 1.259, -5.339], [1.252, 3.779, -5.339], [-1.264, 3.779, -5.34], [1.26, 5.037, -4.446], [-3.776, 2.516, -4.451], [-1.258, 2.518, -4.451], [-3.779, 5.038, -4.449], [-1.258, 5.036, -4.449], [0.0, 5.036, -3.561], [-2.518, 2.518, -3.561], [-2.518, 5.036, -3.561], [0.0, 0.0, -3.561], [0.0, 2.518, -3.561], [0.0, 6.294, -2.67], [-2.518, 3.777, -2.67], [-2.518, 6.294, -2.67], [0.0, 1.259, -2.67], [0.0, 3.777, -2.67], [1.259, 3.777, -1.78], [-1.259, 1.259, -1.78], [-1.259, 3.777, -1.78], [-1.259, 6.294, -1.78], [-3.777, 3.777, -1.78], [1.259, 5.036, -0.89], [-1.259, 2.518, -0.89], [-1.259, 5.036, -0.89], [-3.777, 2.518, -0.89], [1.259, 2.518, -0.89], [-2.518, 5.036, 0.0], [0.0, 0.0, 0.0], [0.0, 2.518, 0.0], [0.0, 5.036, 0.0], [-2.518, 2.518, 0.0], [-2.518, 6.294, 0.89], [0.0, 1.259, 0.89], [0.0, 3.777, 0.89], [-2.518, 1.259, 0.89], [-2.518, 3.777, 0.89], [-1.259, 3.777, 1.78], [-1.259, 6.294, 1.78], [-3.777, 3.777, 1.78], [1.259, 3.777, 1.78], [-1.259, 1.259, 1.78], [-1.259, 5.036, 2.67], [-3.777, 2.518, 2.67], [1.259, 2.518, 2.67], [1.259, 5.036, 2.67], [-1.259, 2.518, 2.67], [0.0, 2.518, 3.561], [0.0, 5.036, 3.561], [-2.518, 2.518, 3.561], [-2.518, 5.036, 3.561], [0.0, 0.0, 3.561], [-2.517, 3.776, 4.445], [-0.002, 3.777, 4.446], [-2.525, 1.26, 4.449], [-0.004, 1.26, 4.446], [-2.518, 6.292, 4.451], [-1.26, 3.768, 5.333], [-1.264, 6.296, 5.338], [-3.773, 3.781, 5.34], [-1.266, 1.259, 5.331], [1.254, 3.774, 5.338], [1.242, 5.033, 6.218], [-3.772, 2.524, 6.222], [-1.269, 5.029, 6.217], [-1.257, 2.515, 6.225], [-3.775, 5.038, 6.242], [-2.525, 7.557, 7.082], [-2.498, 2.524, 7.097], [-0.033, 5.028, 7.104], [-2.51, 5.041, 7.126], [-0.008, 2.522, 7.128], [-0.002, 6.297, 7.992], [-0.011, 1.248, 8.015], [-2.512, 6.311, 8.014], [-2.505, 3.777, 8.066], [-0.023, 3.779, 8.07], [-1.281, 1.126, 8.833], [-1.24, 6.425, 8.833], [1.264, 3.876, 8.844], [-3.79, 3.68, 8.846], [-1.263, 3.778, 9.036], [-2.455, 5.499, 10.249], [-0.072, 2.046, 10.251], [-2.994, 2.572, 10.326], [0.467, 4.976, 10.327], [-1.264, 3.773, 11.697], [-3.505, 4.183, 11.788], [0.977, 3.362, 11.788], [2.512, 5.032, 11.8], [-0.861, 6.018, 11.802], [-1.668, 1.528, 11.803], [-2.434, 5.467, 13.291], [-0.094, 2.078, 13.292], [-2.961, 2.607, 13.295], [0.432, 4.938, 13.295], [0.978, 3.356, 14.808], [-0.847, 6.014, 14.808], [-1.264, 3.773, 14.808], [-1.68, 1.532, 14.808], [2.512, 5.031, 14.802], [-3.506, 4.188, 14.81], [-2.435, 5.481, 16.321], [-0.092, 2.064, 16.322], [0.444, 4.944, 16.322], [-2.972, 2.601, 16.322], [0.97, 3.353, 17.833], [-0.844, 6.006, 17.833], [-1.263, 3.773, 17.831], [-1.682, 1.539, 17.834], [2.512, 5.03, 17.836], [-3.497, 4.19, 17.834]]}, "structure_relaxed_in_r2scan": {"lattice_angstrom": [[2.518, 5.035, 0.0], [-5.035, 2.518, 0.0], [-2.517, 0.003, 33.884]], "species": ["V", "V", "V", "V", "V", "B", "B", "B", "B", "V", "V", "V", "V", "V", "C", "C", "C", "C", "C", "C", "C", "C", "C", "C", "C", "C", "C", "C", "C", "C", "C", "C", "C", "C", "C", "C", "C", "C", "C", "C", "C", "C", "C", "C", "C", "C", "C", "C", "C", "C", "C", "C", "C", "C", "C", "C", "C", "C", "C", "C", "C", "C", "C", "C", "C", "C", "C", "C", "C", "C", "C", "C", "C", "C", "C", "C", "C", "C", "C", "C", "C", "C", "C", "C", "C", "C", "C", "C", "C", "C", "C", "C", "C", "C", "C", "C", "C", "C", "C", "C", "C", "C", "C", "C", "C", "C", "C", "C", "C", "C", "C", "C", "C", "C", "C", "C", "C", "C", "C", "C", "C", "C", "C", "C", "C", "V", "V", "V", "V", "V", "B", "B", "V", "B", "B", "V", "V", "V", "V", "B", "B", "V", "B", "V", "B", "V", "V", "V", "V", "B", "B", "V", "B", "V", "B"], "cartesian_positions_angstrom": [[-4.588, 2.433, -14.524], [-0.458, 2.596, -14.523], [-2.603, 4.581, -14.53], [0.075, 5.483, -14.53], [1.253, 3.773, -13.048], [-1.554, 5.882, -13.016], [-4.204, 4.068, -12.989], [-0.974, 4.183, -13.015], [-0.842, 0.961, -12.988], [-2.522, 2.515, -12.992], [-4.637, 2.417, -11.517], [-2.576, 4.614, -11.525], [0.046, 5.45, -11.524], [-0.406, 2.614, -11.513], [-2.524, 2.515, -10.767], [-0.027, 3.745, -9.81], [-2.495, 6.341, -9.807], [0.001, 1.242, -9.793], [-2.522, 1.303, -9.719], [-2.526, 3.727, -9.721], [1.257, 3.779, -8.975], [-1.25, 1.26, -8.915], [-1.257, 3.774, -8.904], [-3.792, 3.767, -8.905], [-1.272, 6.296, -8.897], [1.256, 5.033, -8.019], [1.256, 2.521, -8.021], [-1.261, 5.034, -8.001], [-3.796, 2.518, -7.984], [-1.245, 2.511, -7.995], [0.002, 5.03, -7.12], [2.506, 5.031, -7.111], [-2.523, 5.038, -7.121], [-2.519, 2.517, -7.114], [0.003, 2.522, -7.12], [0.002, 6.292, -6.226], [-2.52, 3.777, -6.225], [-0.005, 1.262, -6.226], [0.004, 3.774, -6.223], [-2.523, 6.293, -6.221], [-3.781, 3.773, -5.34], [-1.258, 6.293, -5.339], [-1.261, 1.258, -5.335], [1.257, 3.775, -5.332], [-1.259, 3.781, -5.338], [1.26, 5.035, -4.447], [-3.775, 2.516, -4.45], [-1.26, 2.52, -4.451], [-3.777, 5.031, -4.449], [-1.259, 5.038, -4.449], [0.0, 5.036, -3.561], [-2.518, 2.518, -3.561], [-2.518, 5.036, -3.561], [0.0, 0.0, -3.561], [0.0, 2.518, -3.561], [0.0, 6.294, -2.67], [-2.518, 3.777, -2.67], [-2.518, 6.294, -2.67], [0.0, 1.259, -2.67], [0.0, 3.777, -2.67], [1.259, 3.777, -1.78], [-1.259, 1.259, -1.78], [-1.259, 3.777, -1.78], [-1.259, 6.294, -1.78], [-3.777, 3.777, -1.78], [1.259, 5.036, -0.89], [-1.259, 2.518, -0.89], [-1.259, 5.036, -0.89], [-3.777, 2.518, -0.89], [1.259, 2.518, -0.89], [-2.518, 5.036, 0.0], [0.0, 0.0, 0.0], [0.0, 2.518, 0.0], [0.0, 5.036, 0.0], [-2.518, 2.518, 0.0], [-2.518, 6.294, 0.89], [0.0, 1.259, 0.89], [0.0, 3.777, 0.89], [-2.518, 1.259, 0.89], [-2.518, 3.777, 0.89], [-1.259, 3.777, 1.78], [-1.259, 6.294, 1.78], [-3.777, 3.777, 1.78], [1.259, 3.777, 1.78], [-1.259, 1.259, 1.78], [-1.259, 5.036, 2.67], [-3.777, 2.518, 2.67], [1.259, 2.518, 2.67], [1.259, 5.036, 2.67], [-1.259, 2.518, 2.67], [0.0, 2.518, 3.561], [0.0, 5.036, 3.561], [-2.518, 2.518, 3.561], [-2.518, 5.036, 3.561], [0.0, 0.0, 3.561], [-2.519, 3.777, 4.452], [-0.001, 3.777, 4.449], [-2.516, 1.259, 4.45], [-0.003, 1.258, 4.452], [-2.514, 6.295, 4.449], [-1.259, 3.779, 5.334], [-1.257, 6.295, 5.337], [-3.781, 3.775, 5.342], [-1.261, 1.257, 5.34], [1.262, 3.776, 5.335], [1.256, 5.029, 6.23], [-3.769, 2.518, 6.233], [-1.258, 5.033, 6.227], [-1.259, 2.523, 6.225], [-3.774, 5.038, 6.236], [-2.516, 7.555, 7.107], [-2.506, 2.529, 7.114], [-0.008, 5.026, 7.111], [-2.504, 5.034, 7.119], [-0.011, 2.518, 7.117], [-0.001, 6.294, 8.005], [-0.005, 1.26, 8.02], [-2.51, 6.294, 8.017], [-2.505, 3.786, 8.063], [-0.006, 3.769, 8.06], [-1.277, 1.204, 8.858], [-1.241, 6.351, 8.859], [1.263, 3.8, 8.864], [-3.777, 3.756, 8.866], [-1.255, 3.778, 9.02], [-2.426, 5.483, 10.329], [-0.098, 2.067, 10.33], [-3.034, 2.579, 10.358], [0.51, 4.973, 10.356], [-1.262, 3.776, 11.745], [-3.498, 4.188, 11.836], [0.974, 3.364, 11.834], [2.514, 5.035, 11.834], [-0.856, 6.012, 11.841], [-1.669, 1.539, 11.841], [-2.433, 5.474, 13.347], [-0.092, 2.078, 13.347], [-2.968, 2.6, 13.342], [0.442, 4.951, 13.342], [0.977, 3.356, 14.841], [-0.843, 6.016, 14.842], [-1.263, 3.776, 14.83], [-1.683, 1.536, 14.842], [2.514, 5.035, 14.836], [-3.503, 4.196, 14.841], [-2.437, 5.481, 16.351], [-0.089, 2.071, 16.351], [0.443, 4.951, 16.345], [-2.969, 2.601, 16.345], [0.973, 3.356, 17.85], [-0.841, 6.012, 17.857], [-1.263, 3.776, 17.852], [-1.685, 1.539, 17.857], [2.514, 5.035, 17.856], [-3.5, 4.196, 17.85]]}}], "notes_on_the_results": {"notes": ["the search could add or remove atoms at the chemical potentials given, as if from a reservoir, and the interface energy includes what that gained; had the two crystals been their only source, with pure elements left over, the same cells would give 4.55 J/m², or less if those elements reacted in turn"]}, "run_times": ["structure search with the learned potential PET-MAD, 3 runs (154 to 228 atoms): 962 to 1,212 s each on 16 vCPUs (Intel Xeon).", "r²SCAN relaxation in our DFT code (155 atoms): 154 s on 16 vCPUs (AMD EPYC).", "r²SCAN single point in our DFT code (155 atoms): 822 s on 16 vCPUs (Intel Xeon)."]}